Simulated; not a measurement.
{"series": "recombinative desorption, as the crystal changes (reaction: H* + H* → H₂(g); face: (001)-2×1; cover of the other sites: none; site: neighbouring atoms of two dimers in one row; a guest atom: with one Ga atom as the first atom's partner in its dimer)", "what_changes": "the crystal", "about": "These values are gathered from the members' own records, and the series may have further members that aren't given here. A pair of members is compared in the methods that have both. The methods disagree on it if two put it in opposite orders, each by more than any stated margin, and it's otherwise too close to tell if one is within that margin. Signs are counted likewise. A percentage is null where the mean size is within the margin. Agreement between methods doesn't show that they're right.", "quantities": [{"quantity": "the barrier from the lowest earlier minimum on the surface to the saddle, in eV", "methods_and_checks": ["Plane-wave PAW DFT on slabs in the DFT code, with no zero-point terms. A learned potential proposed the structures, r²SCAN+rVV10 converged them, and any other method is a single point on those. This sort of step missed our check against measurements. Against 6 measured barriers to the desorption of H₂ from Si, Ge and diamond, and of HCl and HBr from Ge, with zero-point terms added and the lowest of our mechanisms for each, r²SCAN+rVV10 was off by 0.33 eV on average (15% of their mean size), and too high in 4. On the same structures the error was 0.34 eV (15%) in HSE06-D3(BJ), 0.43 eV (19%) in rev-vdW-DF2, 0.49 eV (21%) in RPBE. Of 8 differences over 0.3 eV between those cases, r²SCAN+rVV10 had the right sign in 8, and was off by 0.63 eV (39%) on average. Most of the references rest on desorption peaks with an assumed prefactor, and are uncertain by about 15%. The largest misses, on diamond, are each for one mechanism. RPBE has no dispersion term, so can put a state that dispersion binds, as it does a large adsorbed molecule, far too high. The methods' agreement is therefore also counted without it."], "members": [{"member": "Ge, at neighbouring atoms of two dimers in one row (Ge–H and Ge–H)", "note": "Its own record lists a doubt.", "r²SCAN+rVV10": 1.61, "HSE06-D3(BJ)": 1.69, "rev-vdW-DF2": 1.29, "RPBE": 1.35}, {"member": "Si, at neighbouring atoms of two dimers in one row (Si–H and Si–H)", "note": "Its own record lists a doubt. In one of its states a bare dimer is flat, and the methods disagree on what that costs.", "r²SCAN+rVV10": 2.24, "HSE06-D3(BJ)": 2.22, "rev-vdW-DF2": 1.98, "RPBE": 2.03}], "agreement": {"margin": 0.03, "all methods but RPBE": {"on_each_member's_sign": {"agree": 2, "disagree": 0}, "on_each_pair's_order": {"agree": 1, "disagree": 0}}, "all methods": {"on_each_member's_sign": {"agree": 2, "disagree": 0}, "on_each_pair's_order": {"agree": 1, "disagree": 0}}, "HSE06-D3(BJ) against r²SCAN+rVV10": {"on_each_member's_sign": {"agree": 2, "disagree": 0}, "on_each_pair's_order": {"agree": 1, "disagree": 0}, "mean_difference": 0.03, "mean_absolute_difference_as_percent_of_the_mean_size": 2.6, "mean_absolute_difference_in_changes_between_members_as_percent_of_their_mean_size": 15.9}, "rev-vdW-DF2 against r²SCAN+rVV10": {"on_each_member's_sign": {"agree": 2, "disagree": 0}, "on_each_pair's_order": {"agree": 1, "disagree": 0}, "mean_difference": -0.29, "mean_absolute_difference_as_percent_of_the_mean_size": 15.1, "mean_absolute_difference_in_changes_between_members_as_percent_of_their_mean_size": 9.5}, "RPBE against r²SCAN+rVV10": {"on_each_member's_sign": {"agree": 2, "disagree": 0}, "on_each_pair's_order": {"agree": 1, "disagree": 0}, "mean_difference": -0.235, "mean_absolute_difference_as_percent_of_the_mean_size": 12.2, "mean_absolute_difference_in_changes_between_members_as_percent_of_their_mean_size": 7.9}}}, {"quantity": "the largest rise on the whole way from the reactants to the products, any desorption included, in eV", "methods_and_checks": ["Plane-wave PAW DFT on slabs in the DFT code, with no zero-point terms. A learned potential proposed the structures, r²SCAN+rVV10 converged them, and any other method is a single point on those. This sort of step missed our check against measurements. Against 6 measured barriers to the desorption of H₂ from Si, Ge and diamond, and of HCl and HBr from Ge, with zero-point terms added and the lowest of our mechanisms for each, r²SCAN+rVV10 was off by 0.33 eV on average (15% of their mean size), and too high in 4. On the same structures the error was 0.34 eV (15%) in HSE06-D3(BJ), 0.43 eV (19%) in rev-vdW-DF2, 0.49 eV (21%) in RPBE. Of 8 differences over 0.3 eV between those cases, r²SCAN+rVV10 had the right sign in 8, and was off by 0.63 eV (39%) on average. Most of the references rest on desorption peaks with an assumed prefactor, and are uncertain by about 15%. The largest misses, on diamond, are each for one mechanism. RPBE has no dispersion term, so can put a state that dispersion binds, as it does a large adsorbed molecule, far too high. The methods' agreement is therefore also counted without it."], "members": [{"member": "Ge, at neighbouring atoms of two dimers in one row (Ge–H and Ge–H)", "note": "Its own record lists a doubt.", "r²SCAN+rVV10": 1.61, "HSE06-D3(BJ)": 1.69, "rev-vdW-DF2": 1.29, "RPBE": 1.35}, {"member": "Si, at neighbouring atoms of two dimers in one row (Si–H and Si–H)", "note": "Its own record lists a doubt. In one of its states a bare dimer is flat, and the methods disagree on what that costs.", "r²SCAN+rVV10": 2.24, "HSE06-D3(BJ)": 2.22, "rev-vdW-DF2": 1.98, "RPBE": 2.03}], "agreement": {"margin": 0.03, "all methods but RPBE": {"on_each_member's_sign": {"agree": 2, "disagree": 0}, "on_each_pair's_order": {"agree": 1, "disagree": 0}}, "all methods": {"on_each_member's_sign": {"agree": 2, "disagree": 0}, "on_each_pair's_order": {"agree": 1, "disagree": 0}}, "HSE06-D3(BJ) against r²SCAN+rVV10": {"on_each_member's_sign": {"agree": 2, "disagree": 0}, "on_each_pair's_order": {"agree": 1, "disagree": 0}, "mean_difference": 0.03, "mean_absolute_difference_as_percent_of_the_mean_size": 2.6, "mean_absolute_difference_in_changes_between_members_as_percent_of_their_mean_size": 15.9}, "rev-vdW-DF2 against r²SCAN+rVV10": {"on_each_member's_sign": {"agree": 2, "disagree": 0}, "on_each_pair's_order": {"agree": 1, "disagree": 0}, "mean_difference": -0.29, "mean_absolute_difference_as_percent_of_the_mean_size": 15.1, "mean_absolute_difference_in_changes_between_members_as_percent_of_their_mean_size": 9.5}, "RPBE against r²SCAN+rVV10": {"on_each_member's_sign": {"agree": 2, "disagree": 0}, "on_each_pair's_order": {"agree": 1, "disagree": 0}, "mean_difference": -0.235, "mean_absolute_difference_as_percent_of_the_mean_size": 12.2, "mean_absolute_difference_in_changes_between_members_as_percent_of_their_mean_size": 7.9}}}, {"quantity": "the reaction energy, in eV", "methods_and_checks": ["Plane-wave PAW DFT on slabs in the DFT code, with no zero-point terms. A learned potential proposed the structures, r²SCAN+rVV10 converged them, and any other method is a single point on those. This sort of step missed our check against measurements. Against 6 measured barriers to the desorption of H₂ from Si, Ge and diamond, and of HCl and HBr from Ge, with zero-point terms added and the lowest of our mechanisms for each, r²SCAN+rVV10 was off by 0.33 eV on average (15% of their mean size), and too high in 4. On the same structures the error was 0.34 eV (15%) in HSE06-D3(BJ), 0.43 eV (19%) in rev-vdW-DF2, 0.49 eV (21%) in RPBE. Of 8 differences over 0.3 eV between those cases, r²SCAN+rVV10 had the right sign in 8, and was off by 0.63 eV (39%) on average. Most of the references rest on desorption peaks with an assumed prefactor, and are uncertain by about 15%. The largest misses, on diamond, are each for one mechanism. RPBE has no dispersion term, so can put a state that dispersion binds, as it does a large adsorbed molecule, far too high. The methods' agreement is therefore also counted without it."], "members": [{"member": "Ge, at neighbouring atoms of two dimers in one row (Ge–H and Ge–H)", "note": "Its own record lists a doubt.", "r²SCAN+rVV10": 1.21, "HSE06-D3(BJ)": 1.2, "rev-vdW-DF2": 0.77, "RPBE": 0.66}, {"member": "Si, at neighbouring atoms of two dimers in one row (Si–H and Si–H)", "note": "Its own record lists a doubt. In one of its states a bare dimer is flat, and the methods disagree on what that costs.", "r²SCAN+rVV10": 2.09, "HSE06-D3(BJ)": 2.06, "rev-vdW-DF2": 1.8, "RPBE": 1.68}], "agreement": {"margin": 0.03, "all methods but RPBE": {"on_each_member's_sign": {"agree": 2, "disagree": 0}, "on_each_pair's_order": {"agree": 1, "disagree": 0}}, "all methods": {"on_each_member's_sign": {"agree": 2, "disagree": 0}, "on_each_pair's_order": {"agree": 1, "disagree": 0}}, "HSE06-D3(BJ) against r²SCAN+rVV10": {"on_each_member's_sign": {"agree": 2, "disagree": 0}, "on_each_pair's_order": {"agree": 1, "disagree": 0}, "mean_difference": -0.02, "mean_absolute_difference_as_percent_of_the_mean_size": 1.2, "mean_absolute_difference_in_changes_between_members_as_percent_of_their_mean_size": 2.3}, "rev-vdW-DF2 against r²SCAN+rVV10": {"on_each_member's_sign": {"agree": 2, "disagree": 0}, "on_each_pair's_order": {"agree": 1, "disagree": 0}, "mean_difference": -0.365, "mean_absolute_difference_as_percent_of_the_mean_size": 22.1, "mean_absolute_difference_in_changes_between_members_as_percent_of_their_mean_size": 17.0}, "RPBE against r²SCAN+rVV10": {"on_each_member's_sign": {"agree": 2, "disagree": 0}, "on_each_pair's_order": {"agree": 1, "disagree": 0}, "mean_difference": -0.48, "mean_absolute_difference_as_percent_of_the_mean_size": 29.1, "mean_absolute_difference_in_changes_between_members_as_percent_of_their_mean_size": 15.9}}}]}